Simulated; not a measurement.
{"formula": "Ba2Pd4SnAs3", "space_group": "P-4m2", "property": "orbital make-up of the electronic states", "method": {"name": "r²SCAN, with Löwdin's projections of the states", "program": "our DFT code", "known_error": "In our tests on 61 crystals, our DFT code and VASP agreed within 0.05 eV on a centre and 1 point on a share nine times in ten, but another choice of orbitals often changes a share by 10 to 60% of itself, and typically moves a centre by 0.1 eV, or by 0.3 for an early metal's d and 0.7 for a metal's p."}, "notes": ["Our DFT code projects the states on free atoms' orbitals, made orthogonal by Löwdin's method, and our own script averages over energy, so counts and shares are approximate.", "A shell's centre is the mean energy of the middle 80% of its filled states, over all its element's atoms, and its marks are the means around their 10% and 90% points. Its count includes its share of the bonds, so a formally empty shell has one too.", "Energies are from the Fermi level, and states are counted down to −12 eV, or −17 for Ba 5p, Sn 5s, Sn 5p, As 4s and As 4p. A shell may have gaps between its marks, so its centre is a mean and needn't be a level. Weight in a distant band can pull a mark far out, and the centre too.", "Densities of states are of both spins, and are converged to about 5%, except beside narrow peaks and in dips. Those at the Fermi level are averaged over about 0.1 eV, so beside a steep edge they take in its tail.", "The rest of the states lies in shells that aren't named, such as most elements' outer s, or in no orbital, as between the atoms. Most metals' empty p shells aren't projected on, so their neighbours' counts and shares take in part of that weight.", "The empty d shell of Ba is projected on for the shares, and not for the counts.", "The d shell of Ba is wide enough to take in part of the neighbours' states, so its weight at the Fermi level can be too high.", "These states are calculated without spin–orbit coupling, which would split Ba 5p and Sn 5p."], "values": {"filled_shells": {"Ba 5p": {"electrons_per_atom": 6.0, "centre_eV": -13.27, "lower_mark_eV": -13.5, "upper_mark_eV": -11.8}, "Pd 4d": {"electrons_per_atom": 9.3, "centre_eV": -3.12, "lower_mark_eV": -4.6, "upper_mark_eV": -1.5}, "Sn 5s": {"electrons_per_atom": 1.6, "centre_eV": -7.24, "lower_mark_eV": -9.1, "upper_mark_eV": -1.6}, "Sn 5p": {"electrons_per_atom": 2.7, "centre_eV": -2.95, "lower_mark_eV": null, "upper_mark_eV": -0.4}, "As 4s": {"electrons_per_atom": 1.7, "centre_eV": -11.06, "lower_mark_eV": -12.2, "upper_mark_eV": -5.8}, "As 4p": {"electrons_per_atom": 3.9, "centre_eV": -3.22, "lower_mark_eV": -5.3, "upper_mark_eV": -0.5}}, "states_at_the_fermi_level_per_eV_per_atom": 0.54, "mean_states_per_eV_per_atom_in_ranges_from_the_fermi_level": {"−1.5 to 0 eV": 0.59, "−0.3 to 0 eV": 0.6, "0 to 0.3 eV": 0.5, "0 to 1.5 eV": 0.37}, "shares_at_the_fermi_level_percent": {"As 4p": 35, "Pd 4d": 30, "Ba 5d": 16, "Sn 5p": 8, "As 4s": 2, "Sn 5s": 2, "the rest": 6}, "states_at_the_fermi_level_per_eV_per_atom_of_its_element": {"Ba 5d": 0.43, "Pd 4d": 0.41, "Sn 5s": 0.11, "Sn 5p": 0.44, "As 4s": 0.043, "As 4p": 0.64}}, "structure": {"cell": {"a": 4.55, "c": 10.559}, "sites": [["Ba", "2g", 0, 0.5, 0.2404], ["Pd", "1a", 0, 0, 0], ["Pd", "1b", 0.5, 0.5, 0], ["Pd", "2g", 0, 0.5, 0.6331], ["Sn", "1c", 0.5, 0.5, 0.5], ["As", "1d", 0, 0, 0.5], ["As", "2g", 0, 0.5, 0.8791]], "relaxed_in": "r²SCAN", "starting_structure": "a calculated one from the Alexandria database"}, "ground_state": {"method": "r²SCAN", "program": "our DFT code", "energy_above_hull_meV_per_atom": 56, "magnetic_order": "none"}, "notes_on_the_results": {"notes": ["Part of Sn 5p lies far down, among the s bands, which pull its lower mark down to −7.7 eV, so that isn't given as a value.", "Within 1.5 eV of the Fermi level the density of states, per eV and atom and averaged over about 0.1 eV, is highest (0.89) at −0.95 eV. It stays above half of that from −1.13 to +0.47 eV. Within 1.5 eV of the Fermi level it is lowest (0.20) at the upper end of that range."]}, "run_times": {"this_property": ["Our DFT code, r²SCAN single point with density of states, 2 runs (10 atoms, 256 k-points, 1,575-point k-mesh for the density of states): 35 to 46 s each on 16 vCPUs (AMD EPYC).", "Of these, the runs added for the analysis of the shells (methods run: r²SCAN) used 9.3 vCPU-minutes.", "Of these, the runs added for the analysis of the Fermi level (methods run: r²SCAN) used 12 vCPU-minutes.", "A calculation may also rest on runs that weren't added for it."]}}